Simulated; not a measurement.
{"formula": "AgGaO2", "space_group": "R-3m", "property": "the volume at which its energy is least, and the bulk modulus", "method": {"name": "AFQMC on the volume, starting from the crystal as relaxed in r²SCAN", "program": "Our DFT code; VASP 6.6.1", "by_quantity": ["bulk modulus: AFQMC, under hydrostatic pressure; in a supercell of 12 atoms, carried to the infinite crystal by the RPA", "volume: AFQMC; in a supercell of 12 atoms, carried to the infinite crystal by the RPA"], "in_general": "Auxiliary-field quantum Monte Carlo (AFQMC), without a constraint, in a supercell of up to 168 electrons, carried to the infinite crystal by Hartree–Fock and the random-phase approximation (RPA). It takes three volumes, without vibrations. For twelve simple crystals its volumes lay 0.9% above the measurements in Goldzak et al. (2022) on average, and r²SCAN's 1.2%. Its bulk moduli missed by 2% (at most 8%), and r²SCAN's by 3%. Our DFT code does the random walk, with harder atomic datasets than a ground state's, at their own cutoff. VASP gives Hartree–Fock and the RPA. Our own scripts choose the supercells, extrapolate in the basis and the k-mesh, and add the parts.", "caveats": ["Our DFT code calculated the energy by auxiliary-field quantum Monte Carlo (AFQMC) at 10.83, 11.97 and 13.23 Å³ per atom, in a supercell of 12 atoms at one k-point, with a basis made from PBEsol's orbitals. VASP carried it to the infinite crystal by the random-phase approximation (RPA) on Hartree–Fock orbitals. The cell's shape changes as it does under a slight pressure in r²SCAN. At each volume, r²SCAN relaxed the atoms.", "The errors are judged from the walk's noise, and from our tests on other crystals against measurements and in larger supercells."]}, "notes": ["Our DFT code calculated the energy by auxiliary-field quantum Monte Carlo (AFQMC) at 10.83, 11.97 and 13.23 Å³ per atom, in a supercell of 12 atoms at one k-point, with a basis made from PBEsol's orbitals. VASP carried it to the infinite crystal by the random-phase approximation (RPA) on Hartree–Fock orbitals. The cell's shape changes as it does under a slight pressure in r²SCAN. At each volume, r²SCAN relaxed the atoms.", "The errors are judged from the walk's noise, and from our tests on other crystals against measurements and in larger supercells. The curve's shape is r²SCAN's: the volume takes only its slope from AFQMC, and the bulk modulus its curvature too."], "values": {"volume_by_AFQMC_in_Å³_per_atom": 12.06, "correction_by_AFQMC_to_the_volume_in_%": 0.8, "bulk_modulus_by_AFQMC_in_GPa": 150}, "structure": {"cell": {"a": 2.984, "c": 18.626}, "sites": [["Ag", "3a", 0, 0, 0], ["Ga", "3b", 0, 0, 0.5], ["O", "6c", 0, 0, 0.1128]], "relaxed_in": "r²SCAN", "starting_structure": "a calculated one from the Open Quantum Materials Database"}, "notes_on_the_results": {"notes": ["Volume by AFQMC: 12.06 ± 0.25 Å³ per atom, with the atoms at rest, which is 0.8% larger than r²SCAN's 11.97. The difference is no more than the error, so it doesn't settle which volume is the larger.", "Bulk modulus by AFQMC: 150 ± 14 GPa, at that volume. On the same path r²SCAN gives 156 GPa, at its own volume.", "From the smallest volume to the largest, AFQMC's energy changes by −27 meV per atom, and r²SCAN's by −10. Of AFQMC's, Hartree–Fock gives −85, the RPA's correlation 102 and the walk −45.", "Found in the same way, and set against r²SCAN's, the volume with Hartree–Fock alone is about 3% larger, and with the RPA on Hartree–Fock orbitals it is about 1% smaller."], "on_the_method": {"uncertainty_of_the_calculation": {"bulk modulus": "14 GPa", "volume": "0.25 Å³ per atom"}}}, "run_times": {"this_calculation": ["Our DFT code, PBEsol ground state (4 atoms, 50 k-points): 3 s on 4 vCPUs (Intel Xeon).", "Our DFT code, r²SCAN relaxation in a fixed cell, 5 runs (4 atoms, 800 k-points): from 9 s (1 step) to 11 s (3 steps) on 4 vCPUs (Intel Xeon), summing to 50 s.", "Our DFT code, free-projection AFQMC energy with its PBEsol orbitals, 3 runs (12 atoms, 1 k-point, 108 correlated electrons, 351 orbitals): from 33 min (statistical error of 0.9 meV per atom) to 64 min (statistical error of 1.0 meV per atom) on 32 vCPUs, summing to 2.3 h."]}}